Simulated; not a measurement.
{"formula": "Ga5As3S3", "space_group": "Pmm2", "property": "point defect", "of": {"defect": "interstitial S"}, "method": {"name": "HSE06 supercell at one k-point, with the atoms held where r²SCAN left them after a search in PBEsol, and corrected for its size", "program": "VASP 6.6.1, with our DFT code for the band gap and the permittivities, and pydefect 0.10.1 for the correction"}, "notes": ["Charges from 0 to −2 were calculated, in a supercell of 55 atoms whose images lie 9.6 Å apart. There, at one mean-value k-point, away from Γ, VASP relaxed nine defect structures with PBEsol, and then, with r²SCAN, the best at each charge that the defect held. A relaxation stops, often at its first step in the second functional, once it is predicted to gain under 4 meV more in the first or 8 meV in the second, and that gain is counted. One that runs out of steps may have up to 50 meV left. The size correction (after Kumagai and Oba) uses a static permittivity of 10.2 to 12.7 by axis.", "Only its likeliest places were calculated, so a lower one may have been missed. Only the nearest neighbours are listed, so longer bonds may be left out.", "The remaining notes are on the crystal's structure and ground state.", "The gap in r²SCAN is typically 20 to 30% too narrow, by our tests."], "caution": "Some of these results are doubtful; see the notes after them.", "structure": {"cell": {"a": 3.884, "b": 11.606, "c": 5.577}, "sites": [["Ga", "1a", 0, 0, 0], ["Ga", "2g", 0, 0.3454, 0.0274], ["Ga", "2h", 0.5, 0.1748, 0.5042], ["As", "1c", 0.5, 0, 0.2597], ["As", "2g", 0, 0.1767, 0.7627], ["S", "1b", 0, 0.5, 0.7964], ["S", "2h", 0.5, 0.3401, 0.2738]], "relaxed_in": "r²SCAN", "starting_structure": "a calculated one, made by putting other elements into a structure from the Materials Project or the Crystallography Open Database and relaxing it with the learned potential PET-OMat"}, "values": {"host_band_gap_eV": 1.71, "stable_charges": [0, -2], "further_charges_may_be_stable": true, "transition_levels": [{"charges": "0/-2", "above_valence_band_eV": 1.66, "below_conduction_band_eV": 0.05}]}, "ground_state": {"method": "r²SCAN", "program": "our DFT code", "energy_above_hull_meV_per_atom": 20, "magnetic_order": "none"}, "notes_on_the_results": {"notes": ["VASP then ran HSE06 on four of the defect's structures and on the perfect cell, with the atoms held. Those are the states that were stable in r²SCAN or might become so, and the hybrid hasn't tested any other charge. The valence-band top is the perfect cell's highest level, moved by r²SCAN's step from its k-point to the true top, and the gap of 1.7 eV is HSE06's by our DFT code.", "As the Fermi level rises through the gap, the defect's charge goes from 0 to −2. (0/−2) lies 1.66 eV above the valence-band top and 0.05 eV below the conduction-band bottom. It takes more than one electron at once (negative U), and there the charge −1 lies 0.48 eV higher. No positive state was found to be stable in the gap.", "Counting from the valence-band top, the study from r²SCAN's energies, in the same gap, has (0/−2) at 1.54 eV.", "At a charge of −2, it has 3 Ga at 2.24 to 2.35 Å, and 2 S atoms have moved 0.8 to 0.9 Å away from it. At a charge of 0, it has 2 S at 2.30 to 2.57 Å and 2 Ga at 2.53 to 2.61 Å, and one S atom has moved 0.9 Å away from it.", "No run was made at a positive charge, since the search stops where PBEsol shows no level of the defect's own for more holes, so such a state isn't ruled out. That near the conduction-band bottom, and at so high a charge, (0/−2) may not lie in the gap at all, given the error of the correction for the cell's size."], "on_the_method": {"known_error": "This sort of defect wasn't checked systematically, but donors' levels deeper than 0.1 eV were 0.3 eV from measured ones on average, and anion vacancies' 0.5 eV."}}, "run_times": {"this_property": ["Our DFT code, r²SCAN single point (11 atoms, 32 k-points): 12 s on 4 vCPUs (Intel Xeon).", "Our DFT code, HSE06 single point with band energies (11 atoms, 64 k-points, bands at 4 k-points): 1.8 min on 16 vCPUs (AMD EPYC).", "Our DFT code, r²SCAN single point with band energies (11 atoms, 72 k-points, bands at 4 k-points): 20 s on 4 vCPUs (Intel Xeon).", "Our DFT code, r²SCAN DFPT Γ-point phonons, permittivity and Born charges with their ground state (11 atoms, 100 k-points, further k-points of its own for the field's response): 2.2 min on 16 vCPUs (Intel Xeon).", "pydefect, finite-size charge corrections, 17 runs: 2 to 5 s each on 4 vCPUs, summing to 51 s.", "Its runs, timed or not, include those on the perfect crystal, and the semilocal search for the defect's structures."]}}